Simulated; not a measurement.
{"property": "core-level binding energies and their shifts (XPS)", "surface": "bare amorphous Al₂O₃", "species": "AlCl3 (aluminium trichloride), adsorbed whole. Its Al is bonded to 2 O of the surface; 2 of its Cl are each bonded to 1 Al of the surface. Within the slab 2 Al–O bonds opened and 1 Al–O bond formed.", "structure_from": "r²SCAN+rVV10 in our DFT code relaxed it, after a search with a learned potential. It's the lowest structure found in which the adsorbate stays whole, and its reactions, which may lead lower, weren't searched for. In that functional it lies at -3.54 eV from the clean slab and the free adsorbate.", "series": ["Core levels after adsorption of the methylaluminium chlorides on bare amorphous Al₂O₃, changing the number of Cl", "Core levels after adsorption of compounds of Al on bare amorphous Al₂O₃, changing the ligands", "Core levels after adsorption of AlCl3 on bare Al₂O₃, changing its form and face", "Core levels after adsorption of AlCl3 on amorphous Al₂O₃, changing how the surface is ended"], "slab": "The slab was cut from a glass that the learned potential PET-MAD-S 1.6 quenched from the melt, and that r²SCAN+rVV10 relaxed to zero stress. Its lower part is held, and carries three split water molecules. That potential placed the water, and annealed the slab, and r²SCAN+rVV10 then chose among several forms. Here its cell has 37 Al, 57 O, 6 H and 3 Cl in all, on 1.11 nm², which makes 0.90 of the added species per nm². This is one patch of 1.1 nm² of one glass, whose sites differ from each other and from other patches'.", "definition": "A binding energy is the energy that takes one electron out of that atom's core shell, with the other electrons relaxed and the nuclei held, as in the main line of an X-ray photoelectron spectrum (XPS). It counts from the clean face's vacuum level, with the substrate's own lines held where they are on the clean face, as spectra are aligned in practice. A measured spectrum counts from the sample's Fermi level, and so lies several eV lower, so it's the distances between the lines here, the substrate's included, that compare with one. A shift is this line less the other, so that a positive one is a higher binding energy. Its initial-state part is the change in the depth of the shell's Kohn–Sham level without a hole, and its final-state part is the rest, which is negative where the hole is better screened. Satellites, multiplets and vibrations are left out.", "method": "Plane-wave PAW DFT in VASP 6.6.1, in r²SCAN, HSE06 and PBEsol, all on that one structure, with a cutoff of 450 eV, real-space projectors, Gaussian smearing of 0.05 eV, the Γ point, and the Coulomb kernel cut off across the vacuum. The PAW files are Al_GW, O, H and Cl_GW. Each energy is the difference of two self-consistent total energies, with and without the hole (ΔSCF). The hole is spherical and has no spin, and the rest of the core is frozen. The runs have no spin. The electron leaves the slab. Our own classical correction turns the thin slab, with a hole in every cell, into a thick solid with one hole. It treats the hole as a charge in a layered dielectric (after Komsa and Pasquarello, Phys. Rev. Lett. 110, 095505, 2013), whose permittivity is the slab's own answer to a field in r²SCAN. With a hole the bands' fillings are held, with few or no empty bands, so VASP's warnings of too few bands and of their order are expected. The energy is minimised until a step gains under 3 meV, or for at most 16 steps (twice, if those still gain over 30), in PBEsol from the ground state's orbitals, and then in each other functional from the last one's. That aims at the state which grows out of the ground state, though where the hole pulls an empty level down, electrons can drift into it. Charges are Bader's, from critic2, and count the hole's own. They're only a rough guide to a shift, since a hole makes its atom's basin swell, and the border between two atoms of one element moves easily. So a species' gain of Bader electrons overstates what the hole draws from the slab, most of all where its atom is bonded to the surface. A bond here is a distance within about 0.4 Å of the sum of two covalent radii.", "scale": "The calculation gives only differences, so each functional is made to match one measured line of each element, which no shift depends on: Al 2p3/2 at 72.7 eV from the Fermi level in aluminium (as given by Preobrajenski et al., 2021), with HSE06 made to match r²SCAN on AlCl3 gas instead; Cl 2p3/2 at 207.39 eV in HCl gas (as given by Beach, 1985); O 1s at 539.9 eV in H2O gas (as given by Ozaki et al., 2016). ", "known_errors": "Our lab check was on OH, water and small molecules on oxides, half of them on TiO₂. r²SCAN missed 14 measured shifts between two lines of one element in one sample by 0.30 eV on average, or 11% of their mean size (HSE06 by 0.31 eV and PBEsol by 0.29 eV), and by 1.1 at most, and had the right sign in 14 of the 14 of 0.2 eV or more. It missed 4 distances between lines of unlike elements by 0.34 eV on average, or 0.16% (HSE06 by 0.26 eV and PBEsol by 0.53 eV), and by 0.5 at most. That met our own marks. It had no case like this one, with such a species on this sort of substrate, so these values' errors may be larger. The scale of Al is set in a metallic crystal, and carries over to other materials less well. On such scales r²SCAN's binding energies of gases were off from measurements by -0.1 to +0.1 eV for Sn, -1.2 to -0.3 eV for Ti, -1.1 to -0.3 eV for Cr, +0.3 to +0.4 eV for Fe and +0.2 to +0.9 eV for Co (at most 0.3%), and no other element was tested. A distance between such a line and another element's has that error too, and shifts between like compounds should be surer. On the molecules by which we chose the PAW files, r²SCAN's shifts differed on average from those of all-electron PySCF, whose whole core relaxes, by 0.15 eV for Al (6%; 6 molecules; 0.09 eV in the final-state part alone), 0.09 eV for Cl (3%; 7 molecules; 0.03 eV in the final-state part alone) and 0.03 eV for O (2%; 8 molecules; 0.05 eV in the final-state part alone). In tests on a few insulators and semiconductors, a line moved by 0.03 eV on average and 0.16 at most with the holes twice as far apart, at the same coverage (21 holes, in PBEsol); by 0.03 eV on average and 0.10 at most with a thicker slab (9 holes, in PBEsol); by 0.01 eV on average and 0.08 at most with a finer k-mesh (15 holes, in PBEsol); by 0.03 eV on average and 0.13 at most with a cutoff of 600 eV and exact projectors (9 holes, in r²SCAN). Between our thin slabs of one compound, the distance of the substrate's own lines from each other varies by up to about 0.4 eV (0.7 in SrTiO₃). No shift of a surface species from a free molecule was checked against measurements, and such a one also has the error of the face's vacuum level. The lines are for this coverage, and include the field of the species in the other cells. In three PBEsol tests outside metals, a quarter of the coverage moved a line by 0.14 to 0.37 eV, or 14 to 27% of the species' change to the vacuum level. A line also depends on its structure: bonds 0.02 Å shorter moved one molecule's Hf 4f by 0.22 eV.", "doubts_on_the_structure": ["It counts as whole, but has 1 Al–Cl bond stretched by over 18%, and so has gone part of the way to a reaction."], "not_calculated": "The lines of 2 further sorts of atom in or beside the species.", "substrate": {"about": "Its own lines are of a hole on one atom near the clean slab's middle, which is only 4 Å under its outermost atoms, moved by their initial-state shifts to the mean of that element's atoms there.", "binding_energy_eV": {"Al 2p3/2": {"r²SCAN": 80.01, "HSE06": 79.96, "PBEsol": 79.77}, "O 1s": {"r²SCAN": 536.87, "HSE06": 536.83, "PBEsol": 536.89}}, "standard_deviation_of_those_atoms'_levels_in_r²SCAN_eV": {"Al": 0.31, "O": 0.49}, "electronic_permittivity_in_the_slab's_middle_in_r²SCAN": 2.8, "change_of_the_vacuum_level_from_the_clean_face's_in_r²SCAN_eV": 0.28}, "lines": [{"line": "Al 2p3/2", "atom": "Al1", "which_is": "Al in AlCl3, bonded to 3 Cl, and to 2 O of the surface", "atoms_like_it_with_itself": 1, "bond_lengths_ang": {"Cl": [2.09, 2.28, 2.61], "surface O": [1.82, 1.86]}, "height_over_the_clean_face's_outermost_heavy_atom_ang": 1.2, "binding_energy_eV": {"r²SCAN": 81.17, "HSE06": 81.15, "PBEsol": 80.86}, "shifts": [{"from": "the substrate's own line", "eV": {"r²SCAN": 1.16, "HSE06": 1.18, "PBEsol": 1.08}, "initial-state_part_in_r²SCAN_eV": 1.16, "final-state_part_in_r²SCAN_eV": 0.0}, {"from": "free AlCl3's Al bonded to 3 Cl", "eV": {"r²SCAN": -1.47, "HSE06": -1.49, "PBEsol": -1.55}, "initial-state_part_in_r²SCAN_eV": -0.5, "final-state_part_in_r²SCAN_eV": -0.97}], "in_r²SCAN": {"bader_charge_without_and_with_the_hole_e": [2.43, 2.65], "species'_gain_of_bader_electrons_with_the_hole": 0.27, "correction_for_the_hole's_images_already_included_eV": 3.02}}, {"line": "Cl 2p3/2", "atom": "Cl2", "which_is": "Cl in AlCl3, bonded to Al, and to Al of the surface", "atoms_like_it_with_itself": 1, "bond_lengths_ang": {"Al": [2.61], "surface Al": [2.18]}, "height_over_the_clean_face's_outermost_heavy_atom_ang": 1.5, "binding_energy_eV": {"r²SCAN": 205.5, "HSE06": 205.5, "PBEsol": 205.47}, "shifts": [{"from": "free AlCl3's Cl bonded to Al", "eV": {"r²SCAN": -0.93, "HSE06": -0.93, "PBEsol": -0.97}, "initial-state_part_in_r²SCAN_eV": 0.11, "final-state_part_in_r²SCAN_eV": -1.04}], "in_r²SCAN": {"bader_charge_without_and_with_the_hole_e": [-0.81, 0.0], "species'_gain_of_bader_electrons_with_the_hole": 0.15, "correction_for_the_hole's_images_already_included_eV": 3.01}}, {"line": "Cl 2p3/2", "atom": "Cl3", "which_is": "Cl in AlCl3, bonded to Al, and to Al of the surface", "atoms_like_it_with_itself": 1, "bond_lengths_ang": {"Al": [2.28], "surface Al": [2.29]}, "height_over_the_clean_face's_outermost_heavy_atom_ang": 1.8, "binding_energy_eV": {"r²SCAN": 205.97, "HSE06": 205.97, "PBEsol": 205.91}, "shifts": [{"from": "free AlCl3's Cl bonded to Al", "eV": {"r²SCAN": -0.46, "HSE06": -0.45, "PBEsol": -0.53}, "initial-state_part_in_r²SCAN_eV": 0.58, "final-state_part_in_r²SCAN_eV": -1.04}], "in_r²SCAN": {"bader_charge_without_and_with_the_hole_e": [-0.82, -0.02], "species'_gain_of_bader_electrons_with_the_hole": 0.15, "correction_for_the_hole's_images_already_included_eV": 3.02}}, {"line": "Cl 2p3/2", "atom": "Cl4", "which_is": "Cl in AlCl3, bonded to Al", "atoms_like_it_with_itself": 1, "bond_lengths_ang": {"Al": [2.09]}, "height_over_the_clean_face's_outermost_heavy_atom_ang": 2.9, "binding_energy_eV": {"r²SCAN": 204.93, "HSE06": 204.93, "PBEsol": 204.91}, "shifts": [{"from": "free AlCl3's Cl bonded to Al", "eV": {"r²SCAN": -1.5, "HSE06": -1.5, "PBEsol": -1.53}, "initial-state_part_in_r²SCAN_eV": -0.74, "final-state_part_in_r²SCAN_eV": -0.76}], "in_r²SCAN": {"bader_charge_without_and_with_the_hole_e": [-0.8, 0.05], "species'_gain_of_bader_electrons_with_the_hole": 0.11, "correction_for_the_hole's_images_already_included_eV": 3.19}}, {"line": "O 1s", "atom": "O5", "which_is": "surface O bonded to 2 Al, and to Al of the species", "atoms_like_it_with_itself": 1, "bond_lengths_ang": {"Al": [1.77, 1.87], "species Al": [1.86]}, "height_over_the_clean_face's_outermost_heavy_atom_ang": 0.2, "binding_energy_eV": {"r²SCAN": 537.22, "HSE06": 537.2, "PBEsol": 537.25}, "shifts": [{"from": "the substrate's own line", "eV": {"r²SCAN": 0.35, "HSE06": 0.38, "PBEsol": 0.37}, "initial-state_part_in_r²SCAN_eV": 0.23, "final-state_part_in_r²SCAN_eV": 0.12}], "in_r²SCAN": {"bader_charge_without_and_with_the_hole_e": [-1.65, -0.93], "correction_for_the_hole's_images_already_included_eV": 2.88}}, {"line": "O 1s", "atom": "O6", "which_is": "surface O bonded to 2 Al, and to Al of the species", "atoms_like_it_with_itself": 1, "bond_lengths_ang": {"Al": [1.75, 1.89], "species Al": [1.82]}, "height_over_the_clean_face's_outermost_heavy_atom_ang": -0.3, "binding_energy_eV": {"r²SCAN": 537.43, "HSE06": 537.4, "PBEsol": 537.45}, "shifts": [{"from": "the substrate's own line", "eV": {"r²SCAN": 0.56, "HSE06": 0.58, "PBEsol": 0.56}, "initial-state_part_in_r²SCAN_eV": 0.58, "final-state_part_in_r²SCAN_eV": -0.02}], "in_r²SCAN": {"bader_charge_without_and_with_the_hole_e": [-1.66, -0.96], "correction_for_the_hole's_images_already_included_eV": 2.84}}, {"line": "Al 2p3/2", "atom": "Al7", "which_is": "surface Al bonded to 3 O, and to Cl of the species", "atoms_like_it_with_itself": 1, "bond_lengths_ang": {"O": [1.68, 1.77, 1.78], "species Cl": [2.29]}, "height_over_the_clean_face's_outermost_heavy_atom_ang": -0.2, "binding_energy_eV": {"r²SCAN": 80.47, "HSE06": 80.44, "PBEsol": 80.24}, "shifts": [{"from": "the substrate's own line", "eV": {"r²SCAN": 0.45, "HSE06": 0.48, "PBEsol": 0.47}, "initial-state_part_in_r²SCAN_eV": 0.24, "final-state_part_in_r²SCAN_eV": 0.21}], "in_r²SCAN": {"bader_charge_without_and_with_the_hole_e": [2.46, 2.86], "correction_for_the_hole's_images_already_included_eV": 2.83}}, {"line": "Al 2p3/2", "atom": "Al8", "which_is": "surface Al bonded to 3 O, and to Cl of the species", "atoms_like_it_with_itself": 1, "bond_lengths_ang": {"O": [1.74, 1.75, 1.78], "species Cl": [2.18]}, "height_over_the_clean_face's_outermost_heavy_atom_ang": -0.5, "binding_energy_eV": {"r²SCAN": 80.78, "HSE06": 80.75, "PBEsol": 80.52}, "shifts": [{"from": "the substrate's own line", "eV": {"r²SCAN": 0.77, "HSE06": 0.79, "PBEsol": 0.75}, "initial-state_part_in_r²SCAN_eV": 0.68, "final-state_part_in_r²SCAN_eV": 0.09}], "in_r²SCAN": {"bader_charge_without_and_with_the_hole_e": [2.46, 2.85], "correction_for_the_hole's_images_already_included_eV": 2.8}}, {"line": "Al 2p3/2", "atom": "Al9", "which_is": "surface Al bonded to 4 O", "atoms_like_it_with_itself": 1, "bond_lengths_ang": {"O": [1.76, 1.77, 1.79, 1.79]}, "height_over_the_clean_face's_outermost_heavy_atom_ang": -2.4, "binding_energy_eV": {"r²SCAN": 80.6, "HSE06": 80.58, "PBEsol": 80.33}, "shifts": [{"from": "the substrate's own line", "eV": {"r²SCAN": 0.59, "HSE06": 0.61, "PBEsol": 0.56}, "initial-state_part_in_r²SCAN_eV": 0.52, "final-state_part_in_r²SCAN_eV": 0.07}], "in_r²SCAN": {"bader_charge_without_and_with_the_hole_e": [2.48, 2.94], "correction_for_the_hole's_images_already_included_eV": 2.63}}, {"line": "Al 2p3/2", "atom": "Al10", "which_is": "surface Al bonded to 5 O", "atoms_like_it_with_itself": 1, "bond_lengths_ang": {"O": [1.79, 1.79, 1.83, 1.85, 2.14]}, "height_over_the_clean_face's_outermost_heavy_atom_ang": -2.4, "binding_energy_eV": {"r²SCAN": 80.48, "HSE06": 80.44, "PBEsol": 80.21}, "shifts": [{"from": "the substrate's own line", "eV": {"r²SCAN": 0.46, "HSE06": 0.47, "PBEsol": 0.44}, "initial-state_part_in_r²SCAN_eV": 0.37, "final-state_part_in_r²SCAN_eV": 0.09}], "in_r²SCAN": {"bader_charge_without_and_with_the_hole_e": [2.5, 2.94], "correction_for_the_hole's_images_already_included_eV": 2.6}}], "agreement_of_the_functionals": {"shifts_whose_sign_they_agree_on": 11, "shifts_whose_sign_they_disagree_on": 0, "their_mean_span": "0.05 eV, or 6% of the shifts' mean size"}, "clean_face's_top_atoms'_binding_energies_in_r²SCAN_eV": ["O bonded to 3 Al, 0.7 Å deep: 536.45", "O bonded to 3 Al, 1.3 Å deep: 537.56", "Al bonded to 4 O, 1.8 Å deep: 80.06", "O bonded to 2 Al, 1.2 Å deep: 535.84", "O bonded to 2 Al, 0.9 Å deep: 536.95", "Al bonded to 5 O, 0.9 Å deep: 79.80", "Al bonded to 5 O, 2.2 Å deep: 80.39", "Al bonded to 3 O, 0.5 Å deep: 79.98"], "structure": {"about": "In Å, with z along the outward normal. The atoms with lines are numbered, and the rest of the species and the slab's nearest atoms follow.", "cell_ang": [[10.363, 0.0, 0.0], [-0.074, 10.699, 0.0], [0.0, 0.0, 23.0]], "atoms": ["Al1 0.00 0.00 0.00", "Cl2 0.98 -2.40 0.27", "Cl3 2.06 0.82 0.51", "Cl4 -1.33 0.02 1.60", "O5 -0.20 1.50 -1.09", "O6 -0.58 -0.85 -1.50", "Al7 1.49 1.88 -1.44", "Al8 0.21 -2.38 -1.77", "Al9 0.97 -0.35 -3.62", "Al10 1.78 -3.62 -3.68", "O 2.47 3.19 -1.83", "O 0.09 -3.99 -2.42", "O 1.39 -1.96 -3.02", "O 2.02 0.63 -2.58", "O 1.12 -0.31 -5.40", "O 0.77 -3.51 -5.15", "O -0.45 0.72 -3.79", "O 2.18 -5.36 -3.79", "O 3.59 -3.45 -4.01", "Al -1.39 0.67 -2.28", "Al -0.08 1.12 -5.56", "O -2.99 -0.26 -2.44", "O -2.50 2.15 -2.51", "O -1.50 -2.08 -3.95", "Al 3.90 -5.23 -4.64", "Al 3.73 0.46 -2.94", "Al 1.58 -4.33 -6.60", "O 1.49 -8.32 -4.85", "Al 1.14 -6.62 -4.42", "Al -1.07 -4.93 -3.27", "Al 4.01 3.45 -2.57", "O 3.78 0.71 -4.71", "Al -0.92 -3.02 -5.30", "Al 2.31 -0.89 -6.56"]}, "run_times": ["the ground state of a slab in VASP, in PBEsol and then r²SCAN and then HSE06, with its answer to a field (103 atoms): 490 s on 16 vCPUs (AMD EPYC).", "a core hole of a slab in VASP, in PBEsol and then r²SCAN and then HSE06, 10 runs (103 atoms): 271 to 511 s each on 16 vCPUs (AMD EPYC, Intel Xeon)."]}